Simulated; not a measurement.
{"formula": "LaPdZnAl2", "space_group": "Imm2", "property": "plasma frequency and Fermi velocity", "method": {"name": "r²SCAN", "program": "The DFT code and BoltzTraP2 26.3.1", "known_error": "In our tests on 28 metals, its plasma frequencies missed the measured ones by 13% in the median and were mostly too high, most of all in the magnets Fe and FeSn, at 1.7 and 2.6 times the measured."}, "notes": ["BoltzTraP2 interpolated the bands from 320 irreducible k-points. The sums over the Fermi surface are at 300 K, without spin–orbit coupling. The plasma frequency is Drude's, unscreened. All electrons are taken to have one mean free path λ, which isn't calculated. Correlations that make electrons heavier are left out."], "structure": {"cell": {"a": 4.341, "b": 4.38, "c": 10.638}, "sites": [["La", "2a", 0, 0, 0], ["Pd", "2a", 0, 0, 0.3716], ["Zn", "2b", 0, 0.5, 0.2424], ["Al", "2a", 0, 0, 0.6041], ["Al", "2b", 0, 0.5, 0.7515]], "relaxed_in": "r²SCAN", "starting_structure": "a calculated one from the Alexandria database"}, "values": {"plasma_frequency_eV": 4.72, "rms_fermi_velocity_1e5_m_per_s": 5.57, "resistivity_times_mean_free_path_1e-16_ohm_m2": 12.9, "lowest_plasma_frequency_eV": 4.2, "highest_plasma_frequency_eV": 5.0, "resistivity_times_mean_free_path_along_best_axis_1e-16_ohm_m2": 11.3, "resistivity_times_mean_free_path_along_worst_axis_1e-16_ohm_m2": 17.7}, "ground_state": {"method": "r²SCAN", "program": "dft", "energy_above_hull_meV_per_atom": 82, "magnetic_order": "none"}, "notes_on_the_results": {"notes": ["The plasma frequency is 5.00 eV along a, 4.92 along b and 4.20 along c, with a root mean square of 4.72. On their own k-mesh, these sums have 0.56 states per eV and atom at the Fermi level.", "The resistivity times λ is 11.3 × 10⁻¹⁶ Ω m² along b, 11.5 along a and 17.7 along c, with a harmonic mean of 12.9."]}, "run_times": {"this_property": ["r²SCAN single point with band energies, 3 runs (5 atoms, 480 k-points): from 21 s (bands at 152 k-points) to 33 s (bands at 320 k-points) on 4 vCPUs (AMD EPYC), summing to 82 s.", "BoltzTraP2, band interpolation and Boltzmann transport, 2 runs (5 atoms, 4 bands): 6 s (152 irreducible k-points) and 6 s (320 irreducible k-points) on 4 vCPUs (Intel Xeon).", "Together these used 6.3 vCPU-minutes."]}}